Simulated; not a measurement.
{"formula": "ZrNi8", "space_group": "I4/mmm", "property": "magnetic moments under pressure", "method": {"name": "r²SCAN, from cells of slightly less and more volume with the shape and atoms relaxed, at 0 K", "program": "dft", "known_error": "In our tests of r²SCAN on three strongly magnetic metals, the net moment's fall with pressure was within 12% of the measured one in two of them, but three times too small in YFe₂, and in 29 crystals whose d ln m/d ln V was 1 or more, another meta-GGA found no magnetic order in half, and typically differed by a factor of two in the rest."}, "notes": ["The remaining notes are on the crystal's structure and ground state.", "r²SCAN can give a metal moments that are too large, or that the real one lacks, and can choose the wrong order."], "values": {"log_moment_slope_with_log_volume": 1.79, "hydrostatic_bulk_modulus_GPa": 197}, "structure": {"cell": {"a": 7.61, "c": 3.594}, "sites": [["Zr", "2a", 0, 0, 0], ["Ni", "8h", 0.3255, 0.3255, 0], ["Ni", "8i", 0.3404, 0, 0]], "relaxed_in": "r²SCAN", "starting_structure": "a calculated one from the Alexandria database"}, "ground_state": {"method": "r²SCAN", "program": "dft", "energy_above_hull_meV_per_atom": 77, "magnetic_order": "ferromagnetic"}, "notes_on_the_results": {"notes": ["With 2% less and more volume (steps of 0.02 in ln V), and the shape and atoms relaxed, in the same magnetic order, the pressure changes by +4.12 and −3.75 GPa, which is a bulk modulus of 197 GPa. Each 1% of volume changes a by 0.34% and c by 0.31%.", "The integral of the spin density's size, which is 0.53 μB per atom, changes by −3.53% when squeezed and by +3.61% when stretched, so d ln m/d ln V is 1.79. The net moment changes by −0.099 and +0.100 μB per formula unit."]}, "run_times": {"this_property": ["r²SCAN relaxation in a fixed cell, 5 runs (9 atoms, 1,029 k-points, spin-polarised): from 14 s (1 step) to 38 s (3 steps) on 16 vCPUs (Intel Xeon), summing to 2.2 min."]}}